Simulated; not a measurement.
{"formula": "Gd2Ir3Al9", "space_group": "Cmcm", "property": "Bader charges", "method": {"name": "r²SCAN, with Bader's analysis of the density", "program": "our DFT code", "known_error": "In our tests on over 100 crystals, our DFT code's and VASP's mean charges of an element differed by 0.01 e in the median, and by about 0.3 e at most, in perchlorates, where our DFT code's match a calculation with all the electrons."}, "notes": ["Sites are numbered by element in the order of the structure's list, and are given only where an element's atoms differ by 0.05 e or more.", "A Bader charge is not an oxidation state: in a salt it's usually smaller, and in an alloy it also counts how the atoms share the space.", "Our own script averages the atoms' charges, and gives any maximum of the density on a bond between two like atoms of a non-metal or metalloid to those atoms.", "Electrons between the atoms, as in an electride, count as an atom's unless the density has a maximum there.", "The values leave out spin–orbit coupling.", "The remaining notes are on the crystal's structure and ground state.", "r²SCAN can choose the wrong magnetic order in a metal."], "caution": "The crystal's structure or ground state is in some doubt; see the notes after the results.", "values": {"mean_charges_e": {"Gd": 1.39, "Ir": -5.02, "Al": 1.37}, "charges_of_unlike_sites_e": {"Ir1": -5.07, "Ir2": -5.0, "Al1": 1.04, "Al2": 1.62, "Al3": 1.03, "Al4": 1.49}, "mean_basin_volumes_Å3": {"Gd": 17.3, "Ir": 38.0, "Al": 9.4}}, "structure": {"cell": {"a": 13.003, "b": 7.588, "c": 9.464}, "sites": [["Gd", "8g", 0.1618, 0.167, 0.25], ["Ir", "4a", 0, 0, 0], ["Ir", "8e", 0.3283, 0, 0], ["Al", "4c", 0, 0.8699, 0.25], ["Al", "8f", 0, 0.3337, 0.0473], ["Al", "8g", 0.1042, 0.5565, 0.25], ["Al", "16h", 0.1668, 0.1685, 0.5734]], "relaxed_in": "r²SCAN", "starting_structure": "a calculated one from the Materials Project"}, "ground_state": {"method": "r²SCAN", "program": "our DFT code", "energy_above_hull_meV_per_atom": 0, "magnetic_order": "antiferromagnetic", "kind_of_order_is_decided_in_this_method": false}, "notes_on_the_results": {"notes": ["The remaining notes are on the crystal's structure and ground state.", "The magnetic order is undecided, since the lowest states are too close to rank with confidence."]}, "run_times": {"this_property": ["Our DFT code, r²SCAN single point with Bader charges (56 atoms, 96 k-points, spin-polarised): 3.6 min on 16 vCPUs (AMD EPYC)."]}}